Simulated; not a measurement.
{"formula": "NbAtCl3", "space_group": "Immm", "property": "electric field gradients and quadrupole couplings", "method": {"name": "r²SCAN+rVV10", "program": "dft", "known_error": "In our tests on 74 crystals, 83 quadrupole couplings of various elements lay typically 10% from the measured ones, and within 25% four times in five, though small ones can be far off."}, "notes": ["The gradients are for atoms at rest. Vzz is the tensor's principal value of largest size. A coupling is the size of eQVzz/h, for the isotope's tabulated quadrupole moment Q (Stone, IAEA, INDC(NDS)-0833, 2021). A site's number counts its element's sites in the structure's order.", "Spin–orbit coupling is left out, which can move the gradients at and beside At. In our tests it moved some heavy elements' by next to nothing, and Bi's in Bi₂Se₃ by over half.", "We haven't compared a gradient at At with measurement, so the known error doesn't cover it.", "The remaining notes are on the crystal's structure and ground state.", "Nearly all the compounds of At from which the hull is built are copies of like elements' compounds, so a missing competing phase is likelier than usual.", "Spin–orbit coupling, left out unless a result names it, is strong in At. In our r²SCAN tests it raised four astatides' formation energies by 0.2 eV per At atom, lowered KAtF₄'s by as much, and narrowed the astatides' gaps by up to 0.9 eV.", "The gap of a halide in r²SCAN+rVV10 is typically 25 to 35% too narrow, by our tests."], "caution": "Some of these results are doubtful; see the notes after them.", "values": {"sites": {"Nb": {"Vzz_1e21_V_per_m2": -3.06, "asymmetry": 0.95, "isotope": "93Nb", "quadrupole_coupling_size_MHz": 23.7, "highest_NQR_line_MHz": 3.65}, "At": {"Vzz_1e21_V_per_m2": -71.3, "asymmetry": 0.3}, "Cl1": {"Vzz_1e21_V_per_m2": -9.59, "asymmetry": 0.85, "Vzz_axis": "along b", "isotope": "35Cl", "quadrupole_coupling_size_MHz": 19.0, "highest_NQR_line_MHz": 10.6}, "Cl2": {"Vzz_1e21_V_per_m2": 4.28, "asymmetry": 0.27, "Vzz_axis": "along b (towards a neighbouring Nb)", "isotope": "35Cl", "quadrupole_coupling_size_MHz": 8.46, "highest_NQR_line_MHz": 4.28}}}, "structure": {"cell": {"a": 7.106, "b": 8.103, "c": 10.105}, "sites": [["Nb", "4e", 0.2242, 0, 0], ["At", "4i", 0, 0, 0.2324], ["Cl", "4j", 0.5, 0, 0.1623], ["Cl", "8n", 0.2418, 0.2864, 0]], "relaxed_in": "r²SCAN+rVV10", "starting_structure": "a guess, made by putting other elements into another crystal's structure, with its cell estimated from like compounds, by learned potentials and a fit to DFT's volumes"}, "ground_state": {"method": "r²SCAN+rVV10", "program": "dft", "energy_above_hull_meV_per_atom": 26, "magnetic_order": "none"}, "notes_on_the_results": {"notes": ["By Löwdin's projections, Cl1's p orbital along the axis of Vzz holds 1.89 electrons, and the two across it 1.75 each on average; Cl2's p orbital along the axis of Vzz holds 1.73 electrons, and the two across it 1.81 each on average. These counts move charge from anions to cations, so they compare only between sites with like neighbours, and to about 0.03 electron. In our tests an imbalance of under 0.2 electron followed the gradient poorly.", "Where the asymmetry is near 1, Vzz's sign and axis say little.", "The remaining notes are on the crystal's structure and ground state.", "The crystal's relaxation began in space group C2/m with 10 atoms in the primitive cell, and ended within 0.03 Å of the higher symmetry of space group Immm."]}, "run_times": {"this_property": ["r²SCAN+rVV10 single point with electric field gradients (10 atoms, 144 k-points): 21 s on 16 vCPUs (Intel Xeon).", "r²SCAN+rVV10 single point (10 atoms, 144 k-points): 25 s on 16 vCPUs (Intel Xeon).", "Together these used 12 vCPU-minutes."]}}